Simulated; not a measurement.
{"material": "amorphous SiO₂/largely crystalline HfO₂ with an oxide layer of 50% In and 50% Sc", "family": "dipole layers between amorphous silica and largely crystalline hafnia", "design": {"dopant": "In", "codopant": "Sc", "share": 50}, "added_cations_1e14_per_cm2": {"In": 3.63, "Sc": 3.63}, "method": "Learned potentials made this structure. NEP89 quenched the two films, and PET-MAD relaxed them, and then, with every mass set to 25 u, melted the middle of the stack at 5000 K, held it at 3200 K for 4.5 ps, cooled it to 1400 K in 9 ps and then to 100 K, and relaxed it. r²SCAN at 500 eV (PAW, Γ point, dipole correction) then relaxed it for up to 12 steps, towards 0.12 eV/Å. Atoms tagged 0 stayed where the potentials put them, and those tagged 2 moved as one body. The undoped stacks' and crystalline oxides' values were calculated beforehand in the DFT code, with the same PAW files. A threshold shift is the vacuum step of a blank, which is the same stack with a layer of HfO₂, less this stack's.", "check_against_measurements": "This method missed its check: for six elements, differences between mean shifts were 0.32 V off, where 0.25 was allowed and predicting no change gives 0.44. That supports a large change's direction, and not its size. The other quantities are unchecked. No measured shift was compared for In. Measured with Sc alone, in other stacks: −0.05 V for a whole film of its oxide, with fixed charge taken out (Adachi et al., ECS Transactions 11(4), 157, 2007).", "limits": "There is no silicon channel, gate metal or fixed charge, and the layer was put at the interface by hand. The potentials have no explicit long-range electrostatics. PET-MAD's energies favour large dipoles more than r²SCAN's do, so it probably exaggerates differences between layers. The slab's free faces can set its gap. The melt's height is fixed by an assumed volume for each oxide, which the added thickness mostly repeats.", "note": "This is one small glass. Its step scatters from glass to glass by 0.6 to 1.2 V, depending on the layer, so only the mean of many is a prediction. A state's shares are as the DFT code divides it among the atoms, and another division would give other shares.", "zero_of_the_shifts": "The blank only adds HfO₂ to HfO₂, which should shift nothing, yet its vacuum step lies 0.26 ± 0.05 V from that of the stack with no layer, for an unknown cause. So the zero of these shifts is unsure by about that much, and those from the blank were mostly more negative than the measured ones. This layer's mean shift is negative from the blank and positive from the stack with no layer, so the calculation doesn't show which way it moves a threshold.", "threshold_shift_of_all_cells_V": {"mean": -0.08, "standard_error": 0.066, "cells": 127, "mean_from_the_stack_with_no_layer": 0.192}, "r2SCAN": {"vacuum_step_hafnia_less_silica_eV": -1.438, "slab_gap_eV": 3.846, "highest_filled_state_shares": {"Si": 0.01, "O": 0.94, "Hf": 0.03, "In": 0.01, "Sc": 0.01}, "lowest_empty_state_shares": {"Si": 0.03, "O": 0.57, "Hf": 0.11, "In": 0.27, "Sc": 0.02}, "threshold_shift_V": -0.102, "largest_force_left_eV_per_angstrom": 0.119, "dopants": {"In": {"effective_coordination_number": 4.88, "oxygen_bond_angstrom": 2.137, "share_of_its_oxygens_on_Si": 0.33, "share_of_its_oxygens_on_Hf": 0.72}, "Sc": {"effective_coordination_number": 5.32, "oxygen_bond_angstrom": 2.105, "share_of_its_oxygens_on_Si": 0.06, "share_of_its_oxygens_on_Hf": 0.88}}, "Si_O_Si_bridges": 45, "oxygens_on_one_Si": 6, "O_O_bonds": 0}, "structure_from_the_learned_potentials": {"cell_angstrom": [10.5, 10.5, 29.0], "elements": "Si O Si O O O O Si Si Si O Si Si O O O O O Si O O O Si Si O O Si O O Si Si O Si O O O O O Si O O Si O O O O O Si Si O O O O Si Si O O O O O O Si Si O O O O Si O Si O O O Hf Hf O Hf Hf O Hf Hf O O O O O O O O O Hf Hf Hf O O O O O O O Hf Hf Hf Hf O O O O Hf O O O Hf O O Hf O O O O O Hf O O O O O Hf O O O O Hf O Hf Hf Hf Hf O O O O O Hf O O O In O O Sc Sc O Sc In O In In O O O O O Sc", "tags": "11111001000011011001110101010110000100111000010100101100000111001011101122211121121121111122211112121112121211111212221211212212111211111211122111111111111111111111", "positions_angstrom": [[6.409, 6.969, 9.584], [7.227, 9.544, 12.512], [1.733, 4.614, 10.512], [3.514, 1.746, 12.496], [7.428, 0.611, 9.938], [4.228, 0.771, 5.96], [3.615, 0.023, 8.315], [10.456, 6.958, 10.082], [8.544, 1.323, 6.076], [1.654, 8.799, 6.58], [7.317, 7.693, 6.058], [6.32, 3.353, 6.112], [6.092, 6.304, 12.389], [7.136, 3.137, 10.015], [10.498, 6.438, 8.502], [6.549, 5.96, 10.848], [0.57, 5.67, 10.862], [3.289, 8.769, 6.411], [4.272, 9.977, 6.93], [6.602, 8.502, 10.144], [0.268, 3.846, 16.232], [9.8, 8.573, 14.309], [1.027, 1.058, 5.792], [5.76, 3.042, 9.14], [3.034, 5.487, 7.977], [4.743, 2.059, 10.009], [7.544, 6.204, 6.7], [9.051, 7.34, 10.746], [8.376, 9.32, 7.941], [4.749, 1.333, 11.486], [7.454, 1.88, 10.973], [3.107, 3.1, 7.086], [0.102, 6.146, 6.922], [7.594, 2.522, 5.528], [7.888, 10.376, 5.66], [8.903, 1.991, 11.685], [9.104, 5.886, 6.393], [1.35, 9.315, 8.122], [2.171, 2.643, 12.933], [9.858, 10.418, 9.672], [0.874, 8.295, 10.473], [2.081, 4.222, 7.622], [1.308, 1.248, 7.397], [0.946, 4.78, 6.614], [2.177, 1.953, 5.013], [1.807, 3.526, 11.658], [8.712, 1.345, 7.721], [5.951, 9.039, 11.568], [7.343, 9.203, 6.66], [6.665, 4.953, 6.12], [6.251, 1.738, 12.082], [1.139, 9.95, 5.533], [4.835, 10.215, 11.385], [4.029, 5.648, 9.209], [8.544, 0.18, 8.845], [5.803, 9.532, 7.052], [6.145, 2.661, 7.591], [0.892, 7.412, 6.272], [7.179, 6.339, 8.279], [7.372, 6.555, 13.335], [1.483, 3.824, 9.094], [9.812, 1.156, 12.713], [2.012, 0.276, 8.509], [4.918, 3.121, 5.275], [3.133, 5.442, 10.533], [10.025, 1.533, 5.431], [1.746, 0.372, 10.12], [0.529, 9.866, 10.601], [5.096, 4.468, 9.063], [3.613, 2.255, 5.786], [4.827, 7.027, 9.136], [5.259, 7.73, 12.239], [2.131, 9.543, 22.138], [9.137, 7.871, 23.268], [0.398, 5.435, 21.66], [0.414, 3.5, 20.644], [9.156, 2.523, 21.022], [0.421, 5.402, 17.691], [9.146, 4.445, 22.165], [5.459, 8.317, 16.264], [5.726, 7.696, 19.549], [7.387, 6.626, 23.396], [2.159, 10.05, 18.914], [7.312, 0.946, 20.852], [5.635, 1.479, 22.842], [5.849, 9.486, 18.084], [4.069, 8.796, 19.858], [3.86, 3.496, 20.63], [0.514, 9.521, 16.541], [5.707, 1.52, 18.95], [3.878, 0.144, 22.675], [7.379, 0.143, 22.686], [5.634, 7.88, 23.261], [4.029, 6.168, 19.747], [3.809, 0.982, 20.758], [3.702, 1.511, 17.25], [3.735, 9.312, 16.861], [3.889, 9.066, 23.978], [9.121, 1.48, 19.185], [9.137, 1.475, 22.858], [0.249, 0.14, 18.72], [2.078, 2.826, 16.401], [4.086, 0.082, 18.69], [3.897, 5.438, 21.658], [0.718, 1.69, 17.55], [2.136, 1.479, 22.84], [7.376, 6.173, 19.775], [2.126, 6.972, 21.461], [7.347, 5.182, 17.921], [2.159, 4.352, 17.924], [9.041, 9.501, 18.139], [2.265, 7.036, 17.987], [2.136, 2.562, 21.159], [5.648, 4.452, 22.155], [5.861, 6.771, 17.677], [0.376, 0.141, 22.685], [5.628, 6.972, 21.456], [3.887, 6.624, 23.399], [7.568, 1.289, 17.074], [0.383, 9.061, 23.986], [5.213, 9.409, 14.64], [7.443, 0.22, 18.872], [7.376, 9.064, 23.987], [2.361, 9.181, 14.535], [2.146, 4.449, 22.157], [0.388, 6.62, 23.405], [7.402, 3.487, 20.625], [7.402, 5.436, 21.658], [0.275, 6.15, 19.673], [7.294, 3.818, 16.437], [9.181, 4.355, 18.319], [5.636, 9.544, 22.126], [5.728, 2.54, 16.975], [0.278, 8.767, 19.837], [9.399, 8.296, 16.279], [9.085, 7.717, 19.544], [5.63, 2.528, 20.988], [2.133, 7.875, 23.267], [2.467, 3.602, 14.222], [7.404, 8.805, 19.964], [0.548, 0.967, 20.795], [9.14, 6.968, 21.46], [9.131, 9.539, 22.141], [2.177, 8.011, 19.677], [10.447, 10.21, 12.117], [8.798, 6.858, 17.68], [5.628, 4.195, 18.382], [7.028, 0.073, 14.499], [5.132, 5.131, 12.924], [9.067, 0.806, 14.104], [3.778, 0.208, 15.311], [3.937, 5.376, 17.858], [0.751, 1.807, 13.103], [2.171, 7.985, 16.138], [4.027, 5.031, 14.545], [5.557, 1.423, 15.246], [8.711, 7.955, 12.686], [9.208, 2.642, 17.078], [0.415, 6.807, 16.208], [3.942, 6.747, 15.79], [2.046, 1.218, 15.163], [4.138, 3.871, 16.255], [7.452, 8.822, 15.831], [0.766, 10.208, 14.602]]}, "structure_after_r2SCAN": {"cell_angstrom": [10.5, 10.5, 29.0], "elements": "Si O Si O O O O Si Si Si O Si Si O O O O O Si O O O Si Si O O Si O O Si Si O Si O O O O O Si O O Si O O O O O Si Si O O O O Si Si O O O O O O Si Si O O O O Si O Si O O O Hf Hf O Hf Hf O Hf Hf O O O O O O O O O Hf Hf Hf O O O O O O O Hf Hf Hf Hf O O O O Hf O O O Hf O O Hf O O O O O Hf O O O O O Hf O O O O Hf O Hf Hf Hf Hf O O O O O Hf O O O In O O Sc Sc O Sc In O In In O O O O O Sc", "tags": "11111001000011011001110101010110000100111000010100101100000111001011101122211121121121111122211112121112121211111212221211212212111211111211122111111111111111111111", "positions_angstrom": [[6.433, 6.928, 9.575], [7.355, 9.255, 12.517], [1.742, 4.613, 10.518], [3.483, 1.555, 12.258], [7.428, 0.562, 9.944], [4.228, 0.771, 5.96], [3.615, 0.023, 8.315], [10.457, 6.899, 10.071], [8.544, 1.323, 6.076], [1.654, 8.799, 6.58], [7.317, 7.693, 6.058], [6.32, 3.353, 6.112], [6.054, 6.042, 12.268], [7.176, 3.066, 10.062], [10.498, 6.438, 8.502], [6.666, 5.858, 10.769], [0.53, 5.609, 10.876], [3.289, 8.769, 6.411], [4.272, 9.977, 6.93], [6.644, 8.441, 10.128], [0.512, 2.974, 15.905], [10.053, 7.958, 14.044], [1.027, 1.058, 5.792], [5.799, 2.98, 9.163], [3.034, 5.487, 7.977], [4.83, 1.88, 9.923], [7.544, 6.204, 6.7], [9.023, 7.245, 10.67], [8.376, 9.32, 7.941], [4.802, 1.165, 11.399], [7.471, 1.792, 11.027], [3.107, 3.1, 7.086], [0.102, 6.146, 6.922], [7.594, 2.522, 5.528], [7.888, 10.376, 5.66], [8.864, 1.752, 11.851], [9.104, 5.886, 6.393], [1.35, 9.315, 8.122], [2.212, 2.454, 12.781], [9.84, 10.394, 9.714], [0.87, 8.232, 10.444], [2.081, 4.222, 7.622], [1.308, 1.248, 7.397], [0.946, 4.78, 6.614], [2.177, 1.953, 5.013], [1.935, 3.549, 11.666], [8.712, 1.345, 7.721], [6.026, 8.859, 11.592], [7.343, 9.203, 6.66], [6.665, 4.953, 6.12], [6.228, 1.653, 12.07], [1.139, 9.95, 5.533], [4.924, 10.045, 11.443], [4.027, 5.612, 9.215], [8.544, 0.18, 8.845], [5.803, 9.532, 7.052], [6.145, 2.661, 7.591], [0.892, 7.412, 6.272], [7.179, 6.339, 8.279], [7.251, 6.173, 13.353], [1.498, 3.816, 9.099], [9.909, 0.972, 12.809], [2.012, 0.276, 8.509], [4.918, 3.121, 5.275], [3.082, 5.524, 10.512], [10.025, 1.533, 5.431], [1.74, 0.34, 10.114], [0.541, 9.804, 10.578], [5.038, 4.37, 9.166], [3.613, 2.255, 5.786], [4.853, 6.971, 9.147], [5.296, 7.506, 12.141], [2.468, 8.544, 21.798], [9.474, 6.872, 22.929], [0.735, 4.436, 21.32], [0.757, 2.521, 20.3], [9.501, 1.53, 20.676], [0.641, 4.507, 17.32], [9.483, 3.446, 21.826], [5.782, 7.47, 15.969], [6.055, 6.762, 19.244], [7.725, 5.628, 23.056], [2.47, 9.149, 18.636], [7.651, -0.042, 20.519], [5.972, 0.48, 22.503], [6.157, 8.573, 17.785], [4.406, 7.875, 19.55], [4.191, 2.519, 20.29], [0.852, 8.681, 16.267], [6.031, 0.596, 18.637], [4.215, -0.855, 22.336], [7.716, -0.856, 22.347], [5.971, 6.881, 22.922], [4.344, 5.236, 19.434], [4.145, 0.013, 20.437], [3.928, 0.665, 17.002], [4.018, 8.468, 16.577], [4.226, 8.067, 23.639], [9.411, 0.534, 18.8], [9.475, 0.476, 22.519], [0.572, -0.783, 18.339], [2.343, 2.003, 16.115], [4.382, -0.835, 18.374], [4.235, 4.439, 21.319], [1.01, 0.805, 17.209], [2.474, 0.48, 22.501], [7.72, 5.214, 19.449], [2.463, 5.974, 21.122], [7.657, 4.265, 17.596], [2.427, 3.539, 17.569], [9.357, 8.562, 17.821], [2.612, 6.199, 17.67], [2.473, 1.578, 20.833], [5.985, 3.453, 21.816], [6.201, 5.879, 17.368], [0.714, -0.858, 22.346], [5.965, 5.973, 21.116], [4.224, 5.626, 23.059], [7.802, 0.28, 16.668], [0.72, 8.062, 23.647], [5.559, 8.724, 14.5], [7.755, -0.746, 18.553], [7.714, 8.065, 23.647], [2.645, 8.406, 14.25], [2.484, 3.45, 21.817], [0.725, 5.622, 23.066], [7.741, 2.502, 20.296], [7.74, 4.437, 21.318], [0.573, 5.176, 19.33], [7.565, 2.878, 16.12], [9.456, 3.387, 17.957], [5.973, 8.545, 21.787], [5.944, 1.712, 16.736], [0.598, 7.822, 19.501], [9.732, 7.448, 16.004], [9.43, 6.748, 19.234], [5.97, 1.55, 20.665], [2.47, 6.876, 22.927], [2.642, 3.146, 14.184], [7.739, 7.851, 19.636], [0.837, 0.004, 20.462], [9.477, 5.969, 21.121], [9.468, 8.54, 21.801], [2.511, 7.105, 19.383], [10.6, 10.081, 12.151], [9.155, 5.913, 17.348], [5.941, 3.323, 18.11], [7.347, -0.523, 14.62], [5.103, 4.787, 12.576], [9.323, 0.469, 14.237], [4.02, -0.59, 15.048], [4.209, 4.565, 17.542], [0.744, 1.825, 13.008], [2.494, 7.149, 15.821], [4.412, 4.234, 14.326], [5.686, 0.746, 14.967], [8.651, 7.509, 12.642], [9.465, 1.693, 16.612], [0.735, 5.979, 15.864], [4.287, 5.958, 15.519], [2.302, 0.492, 14.748], [4.476, 3.06, 16.004], [7.793, 7.952, 15.582], [1.051, 9.437, 14.301]]}, "run_times": ["melt and quench of 2 cells with the learned potential PET-MAD, 64 runs (164 atoms): 2,557 to 7,213 s each on 4 vCPUs (AMD EPYC, Intel Xeon).", "r²SCAN relaxation, 128 runs (164 atoms): 101 to 719 s each on 16 vCPUs (AMD EPYC, Intel Xeon).", "HSE06 single point, 4 runs (164 atoms): 594 to 761 s each on 16 vCPUs (AMD EPYC, Intel Xeon)."]}